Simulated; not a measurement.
{"formula": "ScMg2Zn9", "space_group": "R-3m", "property": "orbital make-up of the electronic states", "method": {"name": "r²SCAN, with Löwdin's projections of the states", "program": "our DFT code", "known_error": "In our tests on 61 crystals, our DFT code and VASP agreed within 0.05 eV on a centre and 1 point on a share nine times in ten, but another choice of orbitals often changes a share by 10 to 60% of itself, and typically moves a centre by 0.1 eV, or by 0.3 for an early metal's d and 0.7 for a metal's p."}, "notes": ["Our DFT code projects the states on free atoms' orbitals, made orthogonal by Löwdin's method, and our own script averages over energy, so counts and shares are approximate.", "A shell's centre is the mean energy of the middle 80% of its filled states, over all its element's atoms, and its marks are the means around their 10% and 90% points. Its count includes its share of the bonds, so a formally empty shell has one too.", "In our tests against measurement (in arXiv:1505.05245 and arXiv:2007.11150), r²SCAN put the d states of Zn and Cd 1.6 to 3.2 eV too high.", "Energies are from the Fermi level, and states are counted down to −17 eV. A shell may have gaps between its marks, so its centre is a mean and needn't be a level. Weight in a distant band can pull a mark far out, and the centre too.", "Densities of states are of both spins, and are converged to about 5%, except beside narrow peaks and in dips. Those at the Fermi level are averaged over about 0.1 eV, so beside a steep edge they take in its tail.", "The d shell of Sc is wide enough to take in part of the neighbours' states, so its weight in the filled states and at the Fermi level can be too high."], "caution": "Some of these results are doubtful; see the notes after them.", "structure": {"cell": {"a": 5.134, "c": 24.863}, "sites": [["Sc", "3a", 0, 0, 0], ["Mg", "6c", 0, 0, 0.1409], ["Zn", "3b", 0, 0, 0.5], ["Zn", "6c", 0, 0, 0.3333], ["Zn", "18h", 0.1647, 0.8353, 0.2493]], "relaxed_in": "r²SCAN", "starting_structure": "a calculated one from the Alexandria database"}, "values": {"filled_shells": {"Sc 3d": {"electrons_per_atom": 2.3, "centre_eV": -1.76, "lower_mark_eV": -6.0, "upper_mark_eV": -0.2}, "Zn 3d": {"electrons_per_atom": 10.0, "centre_eV": -7.97, "lower_mark_eV": -8.6, "upper_mark_eV": -7.4}}, "states_at_the_fermi_level_per_eV_per_atom": 0.36, "mean_states_per_eV_per_atom_in_ranges_from_the_fermi_level": {"−1.5 to 0 eV": 0.29, "−0.3 to 0 eV": 0.36, "0 to 0.3 eV": 0.28, "0 to 1.5 eV": 0.36}, "shares_at_the_fermi_level_percent": {"Sc 3d": 30, "Zn 3d": 2, "the rest": 68}, "states_at_the_fermi_level_per_eV_per_atom_of_its_element": {"Sc 3d": 1.3, "Zn 3d": 0.009}}, "ground_state": {"method": "r²SCAN", "program": "our DFT code", "energy_above_hull_meV_per_atom": 15, "magnetic_order": "none"}, "notes_on_the_results": {"notes": ["Within 1.5 eV of the Fermi level the density of states, per eV and atom and averaged over about 0.1 eV, is highest (0.52) at +0.70 eV. Within 1.5 eV of the Fermi level it is lowest (0.22) at −0.85 eV.", "The rest of the states lies in shells that aren't named, such as most elements' outer s, or in no orbital, as between the atoms. At the Fermi level it is so large that the named shells are a poor description. Most metals' empty p shells aren't projected on, so their neighbours' counts and shares take in part of that weight."]}, "run_times": {"this_property": ["Our DFT code, r²SCAN single point with density of states (12 atoms, 8×8×8 k-mesh, 15×15×15 k-mesh for the density of states): 32 s on 16 vCPUs (AMD EPYC)."]}}